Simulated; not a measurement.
{"formula": "Cs4FeO3", "space_group": "P-1", "property": "phonon spectrum", "method": {"name": "harmonic phonons by finite displacements in r²SCAN+U+rVV10", "program": "The DFT code for the forces and phonopy 4.13 for the interpolation, with our own scripts for the force constants and sums", "known_error": "In our tests of r²SCAN on magnetic insulators, mostly with a U, the highest optical frequency at Γ, without any longitudinal shift, was typically 1% from the measured one and at worst 35% (17 crystals), and the entropy, which lacks the spins' part, up to 22% too low (4)."}, "notes": ["The force constants are from frozen waves at 8 distinct wavevectors, on a superlattice that is at least 14 Å across.", "The LO–TO splitting is from Born charges and ε∞ found by perturbation theory with PBEsol+U, on the crystal as relaxed in PBEsol+U, with a U of 3.5 eV on Fe, so the longitudinal modes and the highest frequency are less sure than the rest.", "The optical frequencies at Γ are without the shift of the longitudinal modes.", "The sums over the modes are given whether or not the crystal survives to each temperature, and leave out anharmonicity, thermal expansion and the spins' part.", "An instability between the calculated wavevectors could be missed, as could a weak one to a uniform strain.", "The Debye temperature is that of a Debye spectrum with the same mean frequency, and can lie far from the usual one, which rests on the sound waves.", "The dispersion's lines are in the reciprocal axes of the conventional cell, and run from Γ up to the wave that doubles the primitive cell. A point with * is interpolated, which is least sure for the lowest branches, and can make a real mode imaginary. At ζ = 0 the longitudinal modes have their shift for that direction.", "Wavevectors q are in the reciprocal axes of the conventional cell.", "The remaining notes are on the crystal's structure and ground state.", "In our tests on oxides, the gap in r²SCAN with a U missed measured ones by 0.5 eV on average, and was about as often too wide as too narrow.", "r²SCAN+U+rVV10 can choose the wrong magnetic order, or give one to a crystal that really has none."], "values": {"has_imaginary_modes": false, "highest_frequency_cm-1": 589, "optical_frequencies_at_gamma_cm-1": [34, 37, 42, 47, 47, 50, 56, 59, 62, 64, 65, 66, 75, 76, 79, 81, 85, 89, 91, 94, 95, 113, 117, 123, 128, 132, 134, 138, 143, 148, 161, 164, 176, 215, 224, 228, 242, 251, 264, 519, 520, 541, 546, 558, 561], "highest_longitudinal_frequency_at_gamma_cm-1": 589, "frequencies_at_zone_boundary_cm-1": {"q = (0, 0, 1/2)": [19, 24, 25, 26, 35, 40, 44, 48, 49, 53, 59, 59, 62, 66, 71, 72, 75, 80, 82, 84, 88, 90, 93, 98, 118, 122, 128, 131, 132, 136, 148, 150, 161, 162, 165, 170, 215, 228, 242, 249, 263, 265, 521, 528, 539, 549, 559, 563], "q = (1/2, 1/2, 0)": [24, 31, 38, 38, 40, 44, 46, 51, 52, 54, 56, 58, 65, 66, 72, 74, 74, 77, 79, 85, 85, 90, 95, 102, 112, 117, 122, 124, 133, 143, 144, 153, 155, 163, 168, 187, 215, 220, 230, 252, 261, 266, 516, 524, 544, 558, 571, 575], "q = (0, 1/2, 0)": [25, 31, 34, 36, 49, 49, 54, 56, 56, 58, 63, 63, 64, 67, 67, 72, 74, 77, 79, 81, 84, 92, 97, 101, 117, 121, 122, 126, 135, 138, 141, 143, 152, 161, 168, 170, 219, 224, 237, 242, 256, 269, 520, 531, 546, 549, 564, 574], "q = (1/2, 1/2, 1/2)": [26, 29, 34, 38, 44, 45, 46, 50, 55, 55, 58, 59, 62, 64, 72, 72, 74, 79, 84, 85, 89, 92, 93, 98, 115, 119, 123, 124, 131, 143, 148, 154, 154, 161, 168, 186, 216, 220, 226, 256, 256, 268, 515, 525, 546, 557, 571, 574], "q = (1/2, 0, 0)": [28, 35, 37, 41, 43, 45, 50, 51, 56, 56, 62, 65, 65, 68, 69, 71, 77, 77, 81, 81, 90, 91, 92, 98, 115, 116, 125, 130, 134, 135, 146, 148, 152, 155, 172, 179, 214, 219, 243, 249, 252, 265, 524, 531, 543, 557, 563, 565], "q = (1/2, 0, 1/2)": [29, 32, 33, 41, 43, 44, 47, 50, 51, 57, 58, 64, 68, 68, 72, 75, 75, 78, 83, 84, 86, 90, 94, 99, 113, 117, 123, 131, 135, 141, 144, 149, 153, 154, 161, 186, 214, 215, 246, 249, 251, 261, 516, 536, 545, 556, 566, 567], "q = (0, 1/2, 1/2)": [30, 31, 33, 43, 46, 48, 48, 49, 54, 61, 62, 63, 64, 67, 69, 73, 74, 76, 82, 87, 89, 90, 95, 97, 114, 118, 122, 126, 131, 140, 141, 145, 148, 160, 166, 185, 216, 221, 235, 241, 260, 264, 521, 526, 547, 548, 564, 571]}, "dispersion_cm-1": {"(ζ, 0, 0)": {"ζ = 0": [0, 0, 0, 34, 37, 42, 47, 48, 50, 56, 59, 62, 64, 65, 67, 76, 76, 79, 81, 85, 89, 91, 95, 95, 114, 117, 128, 133, 134, 137, 143, 149, 152, 161, 171, 177, 223, 227, 236, 243, 264, 269, 520, 529, 541, 558, 561, 565], "ζ = 1/4*": [18, 21, 36, 38, 44, 45, 47, 48, 51, 55, 57, 59, 61, 67, 70, 73, 76, 81, 82, 85, 86, 91, 94, 99, 114, 119, 122, 131, 135, 142, 144, 145, 156, 160, 168, 172, 219, 227, 237, 247, 259, 267, 521, 532, 542, 558, 562, 564], "ζ = 1/2": [28, 35, 37, 41, 43, 45, 50, 51, 56, 56, 62, 65, 65, 68, 69, 71, 77, 77, 81, 81, 90, 91, 92, 98, 115, 116, 125, 130, 134, 135, 146, 148, 152, 155, 172, 179, 214, 219, 243, 249, 252, 265, 524, 531, 543, 557, 563, 565]}, "(0, ζ, 0)": {"ζ = 0": [0, 0, 0, 34, 37, 42, 47, 48, 50, 56, 59, 62, 64, 65, 67, 75, 76, 79, 81, 85, 89, 91, 94, 95, 114, 117, 126, 128, 133, 136, 143, 149, 159, 161, 166, 177, 223, 227, 234, 243, 264, 270, 520, 529, 541, 551, 561, 580], "ζ = 1/4*": [15, 20, 35, 38, 42, 43, 49, 52, 53, 56, 59, 60, 63, 67, 70, 72, 76, 78, 79, 85, 88, 91, 93, 100, 113, 121, 125, 128, 132, 139, 144, 146, 154, 161, 163, 171, 219, 231, 234, 250, 255, 270, 520, 530, 543, 551, 563, 577], "ζ = 1/2": [25, 31, 34, 36, 49, 49, 54, 56, 56, 58, 63, 63, 64, 67, 67, 72, 74, 77, 79, 81, 84, 92, 97, 101, 117, 121, 122, 126, 135, 138, 141, 143, 152, 161, 168, 170, 219, 224, 237, 242, 256, 269, 520, 531, 546, 549, 564, 574]}, "(0, 0, ζ)": {"ζ = 0": [0, 0, 0, 34, 37, 42, 47, 47, 50, 56, 59, 62, 64, 65, 67, 75, 76, 79, 81, 85, 89, 91, 95, 95, 117, 123, 128, 128, 133, 138, 143, 149, 160, 161, 167, 176, 216, 227, 243, 249, 259, 264, 520, 528, 541, 546, 561, 561], "ζ = 1/4*": [11, 13, 24, 32, 35, 37, 43, 49, 52, 56, 58, 60, 64, 67, 68, 74, 75, 80, 82, 85, 89, 90, 94, 96, 118, 122, 128, 130, 133, 137, 146, 150, 158, 162, 167, 173, 215, 228, 242, 249, 261, 265, 521, 528, 540, 548, 559, 563], "ζ = 1/2": [19, 24, 25, 26, 35, 40, 44, 48, 49, 53, 59, 59, 62, 66, 71, 72, 75, 80, 82, 84, 88, 90, 93, 98, 118, 122, 128, 131, 132, 136, 148, 150, 161, 162, 165, 170, 215, 228, 242, 249, 263, 265, 521, 528, 539, 549, 559, 563]}}, "density_of_states": {"bin_width_cm-1": 40, "percent_of_modes": [8, 29, 16, 16, 5, 6, 7, 0, 0, 0, 0, 0, 2, 7, 4]}, "mean_frequency_cm-1": 165, "mean_frequency_by_element_cm-1": {"Cs": 69, "Fe": 214, "O": 278}, "debye_temperature_of_the_mean_frequency_K": 317, "widest_gap_cm-1": 234, "branch_groups": [{"branches": 24, "range_cm-1": [0, 103], "kinetic_energy_percent": {"Cs": 92}}, {"branches": 12, "range_cm-1": [111, 187], "kinetic_energy_percent": {"O": 58, "Fe": 26, "Cs": 15}}, {"branches": 6, "range_cm-1": [211, 281], "kinetic_energy_percent": {"O": 83, "Fe": 15}}, {"branches": 6, "range_cm-1": [515, 589], "kinetic_energy_percent": {"O": 82, "Fe": 18}}], "zero_point_energy_meV_per_atom": 30.8, "vibrational_free_energy_meV_per_atom": {"50 K": 29, "100 K": 22, "200 K": -5, "298 K": -42, "600 K": -198, "1000 K": -464}, "vibrational_entropy_J_per_K_mol_atoms": {"50 K": 8.3, "100 K": 18.4, "200 K": 31.9, "298 K": 40.8, "600 K": 57.4, "1000 K": 70.0}, "isochoric_heat_capacity_J_per_K_mol_atoms": {"50 K": 11.5, "100 K": 17.4, "200 K": 21.4, "298 K": 22.9, "600 K": 24.4, "1000 K": 24.7}, "isochoric_specific_heat_at_298_K_J_per_g_K": 0.289, "mean_on_site_force_constant_N_per_m": {"Cs": 45, "Fe": 236, "O": 101}, "rms_displacement_along_one_axis_at_298_K_Å": {"Cs": 0.149, "Fe": 0.12, "O": 0.165}, "rms_displacement_along_one_axis_at_0_K_Å": {"Cs": 0.047, "Fe": 0.048, "O": 0.077}, "rms_displacement_by_axis_at_298_K_Å": {"Cs": {"a": 0.15, "b": 0.145, "c": 0.153}, "Fe": {"a": 0.118, "b": 0.122, "c": 0.117}, "O": {"a": 0.145, "b": 0.149, "c": 0.185}}}, "structure": {"cell": {"a": 7.01, "b": 7.041, "c": 9.848, "alpha": 80.99, "beta": 71.12, "gamma": 64.21}, "sites": [["Cs", "2i", 0.0193, 0.2579, 0.4069], ["Cs", "2i", 0.207, 0.2025, 0.0099], ["Cs", "2i", 0.2661, 0.6498, 0.1477], ["Cs", "2i", 0.4442, 0.2134, 0.6191], ["Fe", "2i", 0.3136, 0.7965, 0.7638], ["O", "2i", 0.1309, 0.0193, 0.6666], ["O", "2i", 0.2664, 0.551, 0.8271], ["O", "2i", 0.4471, 0.1769, 0.206]], "relaxed_in": "r²SCAN+U+rVV10 (U = 2.5 eV on Fe)", "starting_structure": "a calculated one from the Materials Project"}, "ground_state": {"method": "r²SCAN+U+rVV10", "program": "dft", "energy_above_hull_meV_per_atom": 0, "magnetic_order": "antiferromagnetic"}, "notes_on_the_results": {"notes": ["The zone's boundary is listed only where a wave doubles the cell. The softest mode there has 81% of its kinetic energy on Cs and 11% on Fe. Cs moves furthest.", "The forces are those of its calculated antiferromagnetic order at 0 K."]}, "run_times": {"this_property": ["r²SCAN+U+rVV10 single point, 217 runs (spin-polarised): from 69 s (32 atoms, 48 k-points) to 4.3 min (64 atoms, 24 k-points) on 16 vCPUs (AMD EPYC), summing to 9.8 h.", "PBEsol+U single point, 3 runs (32 atoms, spin-polarised): from 14 s (12 k-points) to 28 s (60 k-points) on 16 vCPUs (AMD EPYC), summing to 56 s.", "PBEsol+U search for the lowest filling of the orbitals (32 atoms, 4 k-points, spin-polarised, light settings): 26 s on 4 vCPUs (AMD EPYC).", "PBEsol+U relaxation (32 atoms, 12 k-points, spin-polarised, 5 steps): 18 s on 16 vCPUs (AMD EPYC).", "PBEsol+U single point with band energies, 2 runs (32 atoms, 60 k-points, spin-polarised): 52 s (bands at 29 k-points) and 1.7 min (bands at 83 k-points) on 16 vCPUs (AMD EPYC).", "PBEsol+U DFPT permittivity and Born charges with their ground state (32 atoms, 24 k-points, further k-points of its own for the field's response, spin-polarised): 2.5 min on 16 vCPUs (AMD EPYC).", "phonopy, phonon spectrum and thermal properties from given force constants (16 atoms): 5 s on 4 vCPUs (AMD EPYC).", "phonopy, phonon density of states from given force constants (16 atoms): 3 s on 4 vCPUs (AMD EPYC).", "phonopy, phonon dispersion from given force constants (16 atoms): 2 s on 4 vCPUs (AMD EPYC).", "Together these used 158 vCPU-hours."]}}